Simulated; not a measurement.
{"formula": "AuGeTeO6", "space_group": "C2/c", "property": "altermagnetism and spin splitting", "method": {"name": "r²SCAN", "program": "dft", "known_error": "Its classing of a given order agreed with a second analysis for all 137 antiferromagnets in our tests, so it is as sure as the calculated order and structure."}, "notes": ["In the calculated order, spins are opposed in all of the Au–Au pairs at 4.92 Å and in none at 5.02 Å. The real crystal's pattern can be another.", "The values leave out spin–orbit coupling.", "The remaining notes are on the crystal's structure and ground state.", "r²SCAN can choose the wrong magnetic order, or give one to a crystal that really has none."], "caution": "The crystal's structure or ground state is in some doubt; see the notes after the results.", "structure": {"cell": {"a": 5.017, "b": 8.961, "c": 9.847, "beta": 92.8}, "sites": [["Au", "4a", 0, 0, 0], ["Ge", "4e", 0, 0.2886, 0.25], ["Te", "4e", 0, 0.6208, 0.25], ["O", "8f", 0.1426, 0.4538, 0.3558], ["O", "8f", 0.1904, 0.1426, 0.3625], ["O", "8f", 0.2044, 0.2357, 0.8528]], "relaxed_in": "r²SCAN", "starting_structure": "a calculated one from the Alexandria database"}, "values": {"is_altermagnet": false, "largest_spin_moment_within_a_sphere_μB": 0.49, "best_other_order_less_best_altermagnet_meV_per_magnetic_atom": -3.3}, "ground_state": {"method": "r²SCAN", "program": "dft", "energy_above_hull_meV_per_atom": 72, "magnetic_order": "antiferromagnetic"}, "notes_on_the_results": {"notes": ["It isn't an altermagnet, since a translation takes one spin's atoms to the other's, which makes the two spins' bands the same at every k-point. Of the orders that were searched, the best altermagnet lies 3.3 meV per Au higher.", "The remaining notes are on the crystal's structure and ground state.", "The crystal's relaxation began in space group P-31c with 18 atoms in the primitive cell, and didn't keep that symmetry.", "Against the structure on which the magnetic orders were first compared, the lowest one's relaxation strains the crystal by up to 3.0% and shifts atoms by up to 0.46 Å.", "Without a U, the gap in r²SCAN of a compound with moments on an open d shell can be several times too narrow."]}}